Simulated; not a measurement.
{"series": "Guests as interstitials at the coherent interface of C54 TiSi2(001) with O-terminated α-quartz SiO2(0001)", "what_changes": "the guest", "about": "These values are gathered from the members' own records, and the series may have further members that aren't given here. A pair of members is compared in the methods that have both. The methods disagree on it if two put it in opposite orders, each by more than any stated margin, and it's otherwise too close to tell if one is within that margin. Signs are counted likewise. A percentage is null where the mean size is within the margin. Agreement between methods doesn't show that they're right.", "quantities": [{"quantity": "segregation energy, in eV: the guest's lowest form at the interface less its lowest in the bulk, so negative where it's bound", "methods_and_checks": ["r²SCAN relaxations, from a learned potential's search, with the other methods as single points on those structures, scaled to their own lattices. They're at 0 K, with one guest in a small periodic cell. A guest is kept to its named sort of site, in the bulk too, though it may prefer another. In our tests on 6 cases at interfaces, twice the area moved the lowest segregation energy by 0.04 eV on average (8% of the mean size, and at most 0.11 eV), and the change in the work of separation by 0.07 eV on average (8% of the mean size, and at most 0.18 eV). Harder searches on other potentials found a form over 0.05 eV lower, in the bulk or at the interface, in none of 20 random cases, and on the faces in 4 of 20. None of those tests had a compound wire or SiO2. An added guest in a conducting compound has many forms. Too few measurements could be compared to pass or fail our segregation energies at interfaces. Against the only one, a loosely measured enthalpy at Al's interface with Al₂O₃, r²SCAN bound the guest too weakly, by 57% of the measured size."], "members": [{"member": "H as an interstitial", "r²SCAN": -0.58, "PBEsol": -0.37, "RPBE": -0.53}, {"member": "C as an interstitial", "r²SCAN": -1.94, "PBEsol": -1.71, "RPBE": -1.77}, {"member": "N as an interstitial", "r²SCAN": -2.41, "PBEsol": -2.1, "RPBE": -2.26}, {"member": "O as an interstitial", "r²SCAN": -2.89, "PBEsol": -2.61, "RPBE": -2.72}, {"member": "F as an interstitial", "r²SCAN": -3.74, "PBEsol": -3.73, "RPBE": -3.69}], "agreement": {"margin": 0.05, "all methods": {"on_each_member's_sign": {"agree": 5, "disagree": 0}, "on_each_pair's_order": {"agree": 10, "disagree": 0}}, "PBEsol against r²SCAN": {"on_each_member's_sign": {"agree": 5, "disagree": 0}, "on_each_pair's_order": {"agree": 10, "disagree": 0}, "mean_difference": 0.208, "mean_absolute_difference_as_percent_of_the_mean_size": 9.0, "mean_absolute_difference_in_changes_between_members_as_percent_of_their_mean_size": 9.2}, "RPBE against r²SCAN": {"on_each_member's_sign": {"agree": 5, "disagree": 0}, "on_each_pair's_order": {"agree": 10, "disagree": 0}, "mean_difference": 0.118, "mean_absolute_difference_as_percent_of_the_mean_size": 5.1, "mean_absolute_difference_in_changes_between_members_as_percent_of_their_mean_size": 5.0}}}, {"quantity": "change in the ideal work of separation, in eV for each guest, when the interface is parted into two free faces, with the guest on the face of the wire", "methods_and_checks": ["r²SCAN relaxations, from a learned potential's search, with the other methods as single points on those structures, scaled to their own lattices. They're at 0 K, with one guest in a small periodic cell. A guest is kept to its named sort of site, in the bulk too, though it may prefer another. In our tests on 6 cases at interfaces, twice the area moved the lowest segregation energy by 0.04 eV on average (8% of the mean size, and at most 0.11 eV), and the change in the work of separation by 0.07 eV on average (8% of the mean size, and at most 0.18 eV). Harder searches on other potentials found a form over 0.05 eV lower, in the bulk or at the interface, in none of 20 random cases, and on the faces in 4 of 20. None of those tests had a compound wire or SiO2. An added guest in a conducting compound has many forms. This sort missed its lab check, of the sign of a guest's effect on adhesion. With the guest in the lowest form that counted on either face, r²SCAN (in some cases r²SCAN+rVV10) had the right sign in 12 of 13 cases where it lowers a measured adhesion, and in 6 of 11 where it raises one (3 of 11 before we found values on oxides' faces unsound, and stopped counting them). With the guest kept on the wire's face those were 9 of 13 and 9 of 11. Most of the measurements are loose, and a bare face can be far more reactive than a real one."], "members": [{"member": "H as an interstitial", "note": "Relaxed again without the guest, the host of the form on the TiSi2 ends in another form, 0.34 eV below the clean parted cell in r²SCAN. The guest's energies there count from that host. If it takes that form only once the guest has gone, they're too high by as much. In r²SCAN and RPBE, on the faces, the cell without the guest is magnetic, which may be an artefact. The clean TiSi2 parts more easily within itself, so this isn't where the joint would break, and its own atoms may also gain by staying on the other face. So its faces are metastable, and the value of a guest that disturbs them is unsure by up to about 1.6 eV. The bare oxygen-rich face is far more reactive than a real one, and the lowest way of pairing its oxygens wasn't searched for.", "r²SCAN": -1.02, "PBEsol": -1.07, "RPBE": -1.03}, {"member": "C as an interstitial", "note": "In r²SCAN, on the faces, the cell without the guest is magnetic, which may be an artefact. The clean TiSi2 parts more easily within itself, so this isn't where the joint would break, and its own atoms may also gain by staying on the other face. So its faces are metastable, and the value of a guest that disturbs them is unsure by up to about 1.6 eV. The bare oxygen-rich face is far more reactive than a real one, and the lowest way of pairing its oxygens wasn't searched for.", "r²SCAN": -0.2, "PBEsol": -0.29, "RPBE": -0.37}, {"member": "N as an interstitial", "note": "In r²SCAN, on the faces, the cell without the guest is magnetic, which may be an artefact. The clean TiSi2 parts more easily within itself, so this isn't where the joint would break, and its own atoms may also gain by staying on the other face. So its faces are metastable, and the value of a guest that disturbs them is unsure by up to about 1.6 eV. The bare oxygen-rich face is far more reactive than a real one, and the lowest way of pairing its oxygens wasn't searched for.", "r²SCAN": -0.14, "PBEsol": -0.47, "RPBE": -0.38}, {"member": "O as an interstitial", "note": "Relaxed again without the guest, the host of the form on the TiSi2 ends in another form, 0.34 eV below the clean parted cell in r²SCAN. The guest's energies there count from that host. If it takes that form only once the guest has gone, they're too high by as much. In r²SCAN and RPBE, on the faces, the cell without the guest is magnetic, which may be an artefact. The clean TiSi2 parts more easily within itself, so this isn't where the joint would break, and its own atoms may also gain by staying on the other face. So its faces are metastable, and the value of a guest that disturbs them is unsure by up to about 1.6 eV. The bare oxygen-rich face is far more reactive than a real one, and the lowest way of pairing its oxygens wasn't searched for.", "r²SCAN": -1.25, "PBEsol": -1.47, "RPBE": -1.5}, {"member": "F as an interstitial", "note": "Relaxed again without the guest, the host of the form on the TiSi2 ends in another form, 0.34 eV below the clean parted cell in r²SCAN. The guest's energies there count from that host. If it takes that form only once the guest has gone, they're too high by as much. In r²SCAN and RPBE, on the faces, the cell without the guest is magnetic, which may be an artefact. The clean TiSi2 parts more easily within itself, so this isn't where the joint would break, and its own atoms may also gain by staying on the other face. So its faces are metastable, and the value of a guest that disturbs them is unsure by up to about 1.6 eV. The bare oxygen-rich face is far more reactive than a real one, and the lowest way of pairing its oxygens wasn't searched for.", "r²SCAN": -1.84, "PBEsol": -1.87, "RPBE": -1.88}], "agreement": {"margin": 0.05, "all methods": {"on_each_member's_sign": {"agree": 5, "disagree": 0}, "on_each_pair's_order": {"agree": 9, "disagree": 1}}, "PBEsol against r²SCAN": {"on_each_member's_sign": {"agree": 5, "disagree": 0}, "on_each_pair's_order": {"agree": 9, "disagree": 1}, "mean_difference": -0.144, "mean_absolute_difference_as_percent_of_the_mean_size": 16.2, "mean_absolute_difference_in_changes_between_members_as_percent_of_their_mean_size": 17.3}, "RPBE against r²SCAN": {"on_each_member's_sign": {"agree": 5, "disagree": 0}, "on_each_pair's_order": {"agree": 9, "disagree": 0, "too_close_to_tell": 1}, "mean_difference": -0.142, "mean_absolute_difference_as_percent_of_the_mean_size": 16.0, "mean_absolute_difference_in_changes_between_members_as_percent_of_their_mean_size": 15.3}}}]}